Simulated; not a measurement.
{"formula": "MnSb2O6", "space_group": "P321", "property": "magnetic ground state among collinear orders", "method": {"name": "r²SCAN+U (U = 1.7 eV on Mn)", "program": "dft", "known_error": "On oxides and halides with a U in our tests, it told rightly whether a magnet has a net moment or is an antiferromagnet in 158 of 184, missed measured ordered moments by 0.3 μB on average, and gave an order to 10 of 11 that really have none. Its competing phases and elements may have used one too. Put on one zero, their energies agreed within 0.13 meV per atom in nine of ten, but about one magnetic run in fifty ended in another state."}, "notes": ["The moments are spins alone, and a site's is that within a sphere whose radius is about 0.4 of its atom's shortest bond.", "The values with spin–orbit coupling rest on a further run, with no atom moved and the spins started along c. All the others leave it out.", "In our tests on oxides of divalent Mn or Ni, the gap in r²SCAN with a U was mostly too narrow, by up to 1.8 eV."], "caution": "Some of these results are doubtful; see the notes after them.", "values": {"magnetic_order": "ferrimagnetic", "kind_of_order_is_decided_in_this_method": false, "net_moment_μB_per_formula_unit": 1.67, "magnetisation_T": 0.18, "site_moments_μB": {"Mn": [4.23, -4.23]}, "with_spin_orbit": {"sizes_of_spin_moments_μB": {"Mn": 4.23}, "net_spin_moment_μB_per_formula_unit": 1.67}, "without_it_on_the_same_k_points": {"sizes_of_spin_moments_μB": {"Mn": 4.23}, "net_spin_moment_μB_per_formula_unit": 1.67}, "list_of_orders": [{"order": "spins opposed in all of the Mn–Mn pairs at 4.74 Å, none at 4.86 Å and none at 5.64 Å", "energy_meV_per_magnetic_atom": -5.0}, {"order": "spins opposed in all of the Mn–Mn pairs at 4.74 Å, 1/3 at 4.86 Å and 2/3 at 5.64 Å", "energy_meV_per_magnetic_atom": -4.4}, {"order": "the ground state's order (spins opposed in none of the Mn–Mn pairs at 4.74 Å, 2/3 at 4.86 Å and 2/3 at 5.64 Å)", "energy_meV_per_magnetic_atom": -4.3}, {"order": "spins opposed in all of the Mn–Mn pairs at 4.74 Å, 2/3 at 4.86 Å and none at 5.64 Å", "energy_meV_per_magnetic_atom": -3.7}, {"order": "parallel spins", "energy_meV_per_magnetic_atom": 0}]}, "measured": ["The measured magnetic order is antiferromagnetic, in a cycloid with k = (0, 0, 0.182), at 2 K, by neutron diffraction, on a single crystal (Chan et al., arXiv:2207.10977, 2022).", "The measured ordered moment of its Mn atoms is 4.6 μB, at 2.6 K, by neutron diffraction, on a powder (quoted by Chan et al., arXiv:2304.05732, 2023).", "A real order can be non-collinear, or repeat over a longer distance than any of the few arrangements that are calculated.", "An ordered moment that is measured by neutrons includes the orbital part, and in an antiferromagnet is lowered by zero-point fluctuations of the spins, while a calculated one is the spin within a sphere.", "Measured: saturation moment per atom 0.5444 μB (trigonal chiral layered, powder, in a saturating field, 2.4 K, pulsed-field magnetisation)."], "structure": {"cell": {"a": 8.84, "c": 4.737}, "sites": [["Mn", "3e", 0.3681, 0, 0], ["Sb", "1a", 0, 0, 0], ["Sb", "2d", "1/3", "2/3", 0.4934], ["Sb", "3f", 0.6954, 0, 0.5], ["O", "6g", 0.104, 0.2128, 0.2366], ["O", "6g", 0.1174, 0.589, 0.2711], ["O", "6g", 0.2206, 0.7752, 0.7184]], "relaxed_in": "r²SCAN+U (U = 1.7 eV on Mn)", "starting_structure": "a measured one from the Crystallography Open Database"}, "ground_state": {"method": "r²SCAN+U", "program": "dft", "energy_above_hull_meV_per_atom": 0}, "notes_on_the_results": {"notes": ["By their coarse meshes of k-points, the list's energies can be several meV off.", "The magnetic order is undecided, since the lowest states are too close to rank with confidence. One of them has opposed spins and no net moment, and the values are for another. Spins are parallel out to 4.74 Å, and opposed in 2/3 of the Mn–Mn pairs at 4.86 Å and in 2/3 at 5.64 Å.", "No state is clearly lower than this one, of those found from eight collinear starts. The list's distances and energies, per Mn, are from rougher runs with fewer k-points, on the structure relaxed from parallel spins. With the full k-points, and relaxed only where that promised a gain, this state lies 4.3 meV per Mn below parallel spins. Relaxing this order promised next to no gain, so its structure is the one to which the parallel start relaxed. The gap depends on the order: in r²SCAN+U and on the same k-points, another state, with opposed spins and no net moment, has a gap that is 0.20 eV wider. The list leaves out further states, from −3.6 up."]}}